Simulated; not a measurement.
{"formula": "Ni6SnTeSe", "space_group": "I4mm", "property": "magnetic moments under pressure", "method": {"name": "r²SCAN, from cells of slightly less and more volume with the shape and atoms relaxed, at 0 K", "program": "dft", "known_error": "In our tests of r²SCAN on three strongly magnetic metals, the net moment's fall with pressure was within 12% of the measured one in two of them, but three times too small in YFe₂, and in 29 crystals whose d ln m/d ln V was 1 or more, another meta-GGA found no magnetic order in half, and typically differed by a factor of two in the rest."}, "notes": ["The values leave out spin–orbit coupling."], "caution": "The crystal's structure or ground state is in some doubt; see the notes after the results.", "values": {"log_moment_slope_with_log_volume": 4.85, "hydrostatic_bulk_modulus_GPa": 129}, "structure": {"cell": {"a": 3.734, "c": 18.562}, "sites": [["Ni", "2a", 0, 0, 0], ["Ni", "2a", 0, 0, 0.2975], ["Ni", "4b", 0, 0.5, 0.0977], ["Ni", "4b", 0, 0.5, 0.4012], ["Sn", "2a", 0, 0, 0.4985], ["Te", "2a", 0, 0, 0.808], ["Se", "2a", 0, 0, 0.172]], "relaxed_in": "r²SCAN", "starting_structure": "a calculated one, made by putting other elements into a structure from the Materials Project or the Crystallography Open Database and relaxing it with the learned potential PET-OMat"}, "ground_state": {"method": "r²SCAN", "program": "dft", "energy_above_hull_meV_per_atom": 28, "magnetic_order": "ferromagnetic", "kind_of_order_is_decided_in_this_method": false}, "notes_on_the_results": {"notes": ["With 2% less and more volume (steps of 0.02 in ln V), and the shape and atoms relaxed, in the same magnetic order, the pressure changes by +2.72 and −2.44 GPa, which is a bulk modulus of 129 GPa. Each 1% of volume changes a by 0.33% and c by 0.34%.", "The integral of the spin density's size, which is 0.09 μB per atom, changes by −9.54% when squeezed and by +9.87% when stretched, so d ln m/d ln V is 4.85. The net moment changes by −0.047 and +0.059 μB per formula unit.", "The remaining notes are on the crystal's structure and ground state.", "The magnetic order is undecided, since the lowest states are too close to rank with confidence. DFT often gives a metal weak moments that the real one lacks, so this one's may not be real."]}, "run_times": {"this_property": ["r²SCAN relaxation in a fixed cell, 5 runs (9 atoms, 675 k-points, spin-polarised): from 27 s (2 steps) to 63 s (4 steps) on 16 vCPUs, summing to 3.7 min."]}}